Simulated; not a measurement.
{"formula": "Ir2VGa", "space_group": "I4/mmm", "property": "magnetic ground state among collinear orders", "method": {"name": "r²SCAN", "program": "dft", "known_error": "On metals of V to Ni other than oxides and halides in our tests, it told rightly whether a magnet has a net moment or is an antiferromagnet in 82 of 96, made strong magnets' net moments 14% too large on average, and gave moments to 13 of 22 that have no magnetic order. Its competing phases and elements may have used any of our builds. Put on one zero, their energies agreed within 0.13 meV per atom in nine of ten, but about one magnetic run in fifty ended in another state."}, "notes": ["The moments are spins alone, and a site's is that within a sphere whose radius is about 0.4 of its atom's shortest bond.", "The values with spin–orbit coupling rest on a further run, with no atom moved and the spins started along c. All the others leave it out.", "The polarisation is averaged over about 0.1 eV.", "Moments that are too large can reverse the polarisation's sign, as they do in iron.", "In our tests r²SCAN made most magnetic metals' net moments too large, a few by over half. A weak moment can be several times too large, and even a large one may not be real."], "caution": "Some of these results are doubtful; see the notes after them.", "structure": {"cell": {"a": 3.966, "c": 7.046}, "sites": [["Ir", "4d", 0, 0.5, 0.25], ["V", "2a", 0, 0, 0], ["Ga", "2b", 0, 0, 0.5]], "relaxed_in": "r²SCAN", "starting_structure": "a calculated one from the Alexandria database"}, "values": {"magnetic_order": "ferromagnetic", "kind_of_order_is_decided_in_this_method": true, "net_moment_μB_per_formula_unit": 0.48, "magnetisation_T": 0.1, "site_moments_μB": {"V": [0.85, 0.06]}, "spin_polarisation_at_fermi_level_percent": 33, "with_spin_orbit": {"sizes_of_spin_moments_μB": {"V": {"from": 0.1, "to": 0.85}}, "net_spin_moment_μB_per_formula_unit": 0.5}, "without_it_on_the_same_k_points": {"sizes_of_spin_moments_μB": {"V": {"from": 0.1, "to": 0.88}}, "net_spin_moment_μB_per_formula_unit": 0.52}}, "ground_state": {"method": "r²SCAN", "program": "dft", "energy_above_hull_meV_per_atom": 8}, "notes_on_the_results": {"notes": ["By their coarse meshes of k-points, the list's energies can be several meV off.", "This is the lowest state found from five collinear starts. The list's distances and energies, per magnetic atom, are from rougher runs with fewer k-points, on the structure relaxed from parallel spins. With the two compared states relaxed and with the full k-points, the best other state lies 25 meV per magnetic atom higher. The atoms that count as magnetic here are half of the V.", "In its magnetic order, a distortion shifts atoms by up to 0.03 Å, which is averaged out in the structure that is given."]}}